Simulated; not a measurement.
{"formula": "NbS2", "space_group": "P6_3/mmc", "property": "magnetic ground state among collinear orders", "method": {"name": "r²SCAN+rVV10", "program": "dft", "known_error": "On insulators without a U in our tests, it told rightly whether a magnet has a net moment or is an antiferromagnet in 124 of 135, missed measured ordered moments by 0.4 μB on average, and gave an order to 9 of 22 that really have none."}, "notes": ["The moments are spins alone, and a site's is that within a sphere whose radius is about 0.4 of its atom's shortest bond."], "caution": "Some of these results are doubtful; see the notes after them.", "values": {"magnetic_order": "antiferromagnetic", "kind_of_order_is_decided_in_this_method": true, "net_moment_μB_per_formula_unit": 0.0, "site_moments_μB": {"Nb": [0.42, -0.42, 0.11, -0.11]}, "list_of_orders": [{"order": "the ground state's order (spins opposed in all of the Nb–Nb pairs at 5.79 Å)", "energy_meV_per_magnetic_atom": -1.6}, {"order": "parallel spins (0.4 μB on Nb)", "energy_meV_per_magnetic_atom": 0}, {"order": "spins opposed in none of the Nb–Nb pairs at 5.79 Å and half at 6.06 Å (0.4 μB on Nb)", "energy_meV_per_magnetic_atom": 5.4}, {"order": "spins opposed in none of the Nb–Nb pairs at 5.79 Å and all at 6.06 Å (0.4 μB on Nb)", "energy_meV_per_magnetic_atom": 10.9}]}, "structure": {"cell": {"a": 3.34, "c": 12.139}, "sites": [["Nb", "2b", 0, 0, 0.25], ["S", "4f", "1/3", "2/3", 0.1216]], "relaxed_in": "r²SCAN+rVV10", "starting_structure": "a calculated one from the Materials Project"}, "ground_state": {"method": "r²SCAN+rVV10", "program": "dft", "energy_above_hull_meV_per_atom": 0}, "notes_on_the_results": {"notes": ["By their coarse meshes of k-points, the list's energies can be several meV off.", "Spins are parallel out to 3.34 Å, and opposed in all of the Nb–Nb pairs at 5.79 Å and in 2/3 at 6.68 Å. The spins form (100) layers 2.9 Å apart, two up and two down.", "This is the lowest state found from ten collinear starts. The list's distances and energies, per magnetic atom, are from rougher runs with fewer k-points, on the structure relaxed from parallel spins. With the two compared states relaxed and with the full k-points, this state lies 5.7 meV per magnetic atom below parallel spins. The list leaves out the state without moments, which lies at +78. The atoms that count as magnetic here are half of the Nb.", "In its magnetic order, a distortion shifts atoms by up to 0.02 Å, which is averaged out in the structure that is given.", "Calculated moments can open a gap as narrow as this crystal's in one that is really a metal, as r²SCAN's do in TaSe₂, though a real gap may also be wider."]}}